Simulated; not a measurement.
{"formula": "ScSbO4", "space_group": "Cmmm", "property": "Seebeck coefficient against doping and temperature", "of": {"carriers": "holes"}, "method": {"name": "Boltzmann equation at a constant relaxation time, on r²SCAN's bands with spin–orbit coupling", "program": "The DFT code and BoltzTraP2 26.3.1", "known_error": "In our only tests with gaps over 1 eV in r²SCAN, on three oxides and TiCoSb, whose gaps reach 2.2 eV, it fell short of all 14 measured coefficients, typically by a third."}, "notes": ["BoltzTraP2 interpolated the bands from 151 k-points that symmetry leaves distinct, and misses further points near the edges by about 1 meV.", "Each mass is that of one parabolic band with as many holes and the same conductivity or Seebeck coefficient.", "The values without an axis are for grains of all orientations side by side.", "While one sign of carrier conducts, the coefficient depends on how the relaxation time changes with energy, and not on its length. The second set of values has scattering in proportion to the density of states, which in doped crystals missed measurements by more, nearly always falling short, and sometimes had the wrong sign.", "Doping only moves the Fermi level in the static crystal's bands, which is crude at 10²¹ per cm³. Phonon drag and polarons are left out, and whether the crystal can be so doped or so heated isn't calculated.", "The remaining notes are on the crystal's structure and ground state.", "The gap in r²SCAN is typically 20 to 30% too narrow, by our tests."], "caution": "Some of these results are doubtful; see the notes after them.", "structure": {"cell": {"a": 6.598, "b": 6.88, "c": 3.136}, "sites": [["Sc", "2a", 0, 0, 0], ["Sb", "2c", 0.5, 0, 0.5], ["O", "4h", 0.205, 0, 0.5], ["O", "4i", 0, 0.3129, 0]], "relaxed_in": "r²SCAN", "starting_structure": "a calculated one, made by putting other elements into a structure from the Materials Project or the Crystallography Open Database and relaxing it with the learned potential PET-OMat"}, "values": {"net_doping_per_cm3": [1e+18, 1e+19, 1e+20, 1e+21], "seebeck_coefficient_microvolt_per_K": {"300 K": [564, 367, 181, 54], "600 K": [658, 460, 266, 105], "900 K": [717, 519, 323, 150]}, "seebeck_coefficient_with_scattering_by_density_of_states_microvolt_per_K": {"300 K": [510, 314, 136, 26], "600 K": [601, 403, 211, 55], "900 K": [652, 454, 259, 85]}, "seebeck_coefficient_by_axis_microvolt_per_K": {"a": {"300 K": [562, 364, 178, 50], "600 K": [652, 454, 260, 98], "900 K": [709, 510, 315, 141]}, "b": {"300 K": [566, 369, 182, 55], "600 K": [660, 462, 268, 105], "900 K": [717, 519, 323, 147]}, "c": {"300 K": [566, 369, 183, 58], "600 K": [663, 465, 272, 114], "900 K": [727, 529, 334, 162]}}, "conductivity_over_relaxation_time_1e18_per_ohm_m_s": {"300 K": [0.016, 0.16, 1.5, 13], "600 K": [0.014, 0.14, 1.4, 13], "900 K": [0.013, 0.13, 1.3, 12]}, "conductivity_over_relaxation_time_by_axis_1e18_per_ohm_m_s": {"a": {"300 K": [0.018, 0.18, 1.7, 14], "600 K": [0.016, 0.16, 1.5, 13], "900 K": [0.014, 0.14, 1.4, 12]}, "b": {"300 K": [0.016, 0.16, 1.6, 14], "600 K": [0.015, 0.15, 1.5, 13], "900 K": [0.014, 0.14, 1.4, 12]}, "c": {"300 K": [0.013, 0.13, 1.3, 12], "600 K": [0.012, 0.12, 1.2, 12], "900 K": [0.012, 0.12, 1.2, 11]}}, "fermi_level_below_the_valence_band_top_eV": {"300 K": [-0.1, -0.04, 0.03, 0.19], "600 K": [-0.27, -0.15, -0.02, 0.17], "900 K": [-0.45, -0.27, -0.09, 0.14]}, "conductivity_mass_in_electron_masses": {"300 K": [1.8, 1.8, 1.8, 2.1], "600 K": [1.9, 2.0, 2.0, 2.2], "900 K": [2.1, 2.1, 2.2, 2.4]}, "seebeck_mass_in_electron_masses": {"300 K": [1.7, 1.7, 1.7, 1.8], "600 K": [1.8, 1.8, 1.8, 1.9], "900 K": [1.9, 1.9, 1.9, 2.0]}, "highest_power_factor_over_relaxation_time_1e10_W_per_m_K2_s": {"300 K": 5.3, "600 K": 14, "900 K": 26}, "doping_at_that_power_factor_per_cm3": {"300 K": 2e+20, "600 K": 6e+20, "900 K": 1e+21}, "seebeck_coefficient_at_that_power_factor_microvolt_per_K": {"300 K": 138, "600 K": 136, "900 K": 150}, "gap_of_these_bands_eV": 2.36}, "ground_state": {"method": "r²SCAN", "program": "dft", "energy_above_hull_meV_per_atom": 0, "magnetic_order": "none"}, "notes_on_the_results": {"notes": ["The bands have a gap of 2.36 eV, against a gap of 2.35 eV without spin–orbit coupling.", "Within 0.3 eV of their top, the valence bands have maxima at Γ (one valley).", "The highest power factor is sought among the dopings of 10¹⁷ to 10²¹ per cm³ that give the coefficient the carriers' own sign, and leave the Fermi level within 0.5 eV of the gap. At 900 K it is still rising at one of those limits."]}, "run_times": {"this_property": ["r²SCAN+SOC single point with band energies (6 atoms, 128 k-points, bands at 97 k-points): 9 s on 16 vCPUs (AMD EPYC).", "r²SCAN+SOC single point with band energies, 2 runs (6 atoms, 128 k-points): 12 s (bands at 49 k-points) and 12 s (bands at 29 k-points) on 4 vCPUs (AMD EPYC).", "BoltzTraP2, band interpolation and Boltzmann transport (6 atoms, 5 bands, 151 irreducible k-points): 6 s on 4 vCPUs (AMD EPYC).", "BoltzTraP2, band interpolation and search for valleys (6 atoms, 5 bands, 151 irreducible k-points): 3 s on 4 vCPUs (AMD EPYC).", "Together these used 4.6 vCPU-minutes."]}}